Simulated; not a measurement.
{"formula": "CaLaAuSi3", "space_group": "Fmmm", "property": "Mössbauer parameters", "of": {"nucleus": "197Au"}, "method": {"name": "r²SCAN", "program": "dft", "known_error": "Those of linear gold(I) were 11 to 38% too small, and those of square-planar gold(III) up to 1.9 mm/s off, most of all where the measured one is near zero."}, "notes": ["Spin–orbit coupling is left out, which can move the gradients at and beside Au. In our tests it moved some heavy elements' by next to nothing, and Bi's in Bi₂Se₃ by over half.", "The line was fitted to shifts from −1.47 to +2.45 mm/s, so one outside that range may be further off."], "structure": {"cell": {"a": 8.263, "b": 8.847, "c": 14.355}, "sites": [["Ca", "8f", 0.25, 0.25, 0.25], ["La", "8h", 0, 0.2444, 0], ["Au", "8i", 0, 0, 0.3306], ["Si", "8i", 0, 0, 0.1632], ["Si", "16n", 0.247, 0, 0.082]], "relaxed_in": "r²SCAN", "starting_structure": "a calculated one from the Open Quantum Materials Database"}, "values": {"sites": {"Au": {"isomer_shift_mm_per_s": null, "quadrupole_splitting_mm_per_s": 3.33, "Vzz_1e21_V_per_m2": 31.3, "asymmetry": 0.13, "Vzz_axis": "along b"}}}, "ground_state": {"method": "r²SCAN", "program": "dft", "energy_above_hull_meV_per_atom": 0, "magnetic_order": "none"}, "notes_on_the_results": {"notes": ["The parameters are for atoms at rest. Velocities are for the γ ray of 77.3 keV. The splitting has the sign of eQVzz, for the ground level's tabulated quadrupole moment Q of +547 mb (Stone, IAEA, INDC(NDS)-0833, 2021).", "At Au the isomer shift comes out as +4.29 mm/s.", "By Löwdin's projections in the DFT code, Au's d orbitals hold 9.56 electrons, and dxy + dx²−y² − (dxz + dyz)/2 − dz² is −0.09, with z along the axis of Vzz. These counts move charge from anions to cations, so they compare only between sites with like neighbours, and to about 0.03 electron. A positive imbalance makes Vzz more positive, but uneven p orbitals, which aren't counted, often outweigh it.", "The isomer shift is against a source in Pt, from the density at the nucleus by a straight line that is fitted to the measured shifts of 12 sites. It misses those by nearly a fifth of their range, so the shift isn't given as a value."]}, "run_times": {"this_property": ["r²SCAN single point with electric field gradients (12 atoms, 768 k-points): 2.0 min on 4 vCPUs (Intel Xeon).", "r²SCAN single point with electric field gradients on a coarser k-mesh as a check (12 atoms, 360 k-points): 58 s on 4 vCPUs (Intel Xeon).", "r²SCAN single point (12 atoms, 360 k-points): 13 s on 16 vCPUs (AMD EPYC).", "Together these used 15 vCPU-minutes."]}}